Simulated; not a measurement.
{"material": "amorphous SiO₂/largely crystalline HfO₂ with an oxide layer of 75% Al and 25% B", "family": "dipole layers between amorphous silica and largely crystalline hafnia", "design": {"dopant": "Al", "codopant": "B", "share": 25}, "added_cations_1e14_per_cm2": {"Al": 5.44, "B": 1.81}, "method": "Learned potentials made this structure. NEP89 quenched the two films, and PET-MAD relaxed them, and then, with every mass set to 25 u, melted the middle of the stack at 5000 K, held it at 3200 K for 4.5 ps, cooled it to 1400 K in 9 ps and then to 100 K, and relaxed it. r²SCAN at 500 eV (PAW, Γ point, dipole correction) then relaxed it for up to 12 steps, towards 0.12 eV/Å. Atoms tagged 0 stayed where the potentials put them, and those tagged 2 moved as one body. The undoped stacks' and crystalline oxides' values were calculated beforehand in the DFT code, with the same PAW files. A threshold shift is the vacuum step of a blank, which is the same stack with a layer of HfO₂, less this stack's.", "check_against_measurements": "This method missed its check: for six elements, differences between mean shifts were 0.32 V off, where 0.25 was allowed and predicting no change gives 0.44. That supports a large change's direction, and not its size. The other quantities are unchecked. Measured with Al alone, in other stacks: +40 mV for each 10¹⁴/cm² (Suarez-Segovia et al., IEEE Electron Device Letters), and +0.12 V for 0.56 nm of its oxide (Zheng et al., IEEE Transactions on Electron Devices, 2022). No measured shift was compared for B.", "limits": "There is no silicon channel, gate metal or fixed charge, and the layer was put at the interface by hand. The potentials have no explicit long-range electrostatics. PET-MAD's energies favour large dipoles more than r²SCAN's do, so it probably exaggerates differences between layers. The slab's free faces can set its gap. The melt's height is fixed by an assumed volume for each oxide, which the added thickness mostly repeats.", "note": "This is one small glass. Its step scatters from glass to glass by 0.6 to 1.2 V, depending on the layer, so only the mean of many is a prediction. A state's shares are as the DFT code divides it among the atoms, and another division would give other shares.", "zero_of_the_shifts": "The blank only adds HfO₂ to HfO₂, which should shift nothing, yet its vacuum step lies 0.26 ± 0.05 V from that of the stack with no layer, for an unknown cause. So the zero of these shifts is unsure by about that much, and those from the blank were mostly more negative than the measured ones.", "threshold_shift_of_all_cells_V": {"mean": 0.13, "standard_error": 0.077, "cells": 128, "mean_from_the_stack_with_no_layer": 0.394}, "r2SCAN": {"vacuum_step_hafnia_less_silica_eV": -1.947, "slab_gap_eV": 4.049, "highest_filled_state_shares": {"O": 0.95, "Si": 0.03, "Hf": 0.01, "B": 0.0, "Al": 0.0}, "lowest_empty_state_shares": {"O": 0.47, "Si": 0.0, "Hf": 0.49, "B": 0.0, "Al": 0.04}, "threshold_shift_V": 0.354, "largest_force_left_eV_per_angstrom": 0.084, "dopants": {"Al": {"effective_coordination_number": 3.75, "oxygen_bond_angstrom": 1.756, "share_of_its_oxygens_on_Si": 0.19, "share_of_its_oxygens_on_Hf": 0.81}, "B": {"effective_coordination_number": 3.47, "oxygen_bond_angstrom": 1.422, "share_of_its_oxygens_on_Si": 0.0, "share_of_its_oxygens_on_Hf": 0.86}}, "Si_O_Si_bridges": 44, "oxygens_on_one_Si": 8, "O_O_bonds": 0}, "structure_from_the_learned_potentials": {"cell_angstrom": [10.5, 10.5, 29.0], "elements": "O O O Si O O Si O O Si Si Si O O Si Si O Si O Si O Si Si Si O O Si O Si O O O Si Si O O Si O O Si O O Si O O O O O O O O O O Si O Si Si O O Si O O O O O O O O Si O O O O O O O Hf Hf Hf Hf Hf Hf O Hf O Hf O O O O Hf O Hf O O O Hf O O Hf O O O O O O Hf Hf O O O O Hf Hf O O O O O O O O O O Hf O O O O O Hf Hf Hf Hf O Hf O Hf O O O O O Hf O B B O O O Al O Al Al O O O Al O O O Al O Al", "tags": "10010000100000111011110111110010001010000100001011110011000110000111010121122221211111121222112222112211111121212121211121222121221122221212122111111111111111111111", "positions_angstrom": [[1.478, 9.894, 12.706], [1.394, 6.51, 7.632], [8.62, 4.161, 5.374], [1.165, 6.936, 11.101], [8.257, 10.079, 8.914], [5.277, 7.773, 5.846], [3.845, 8.242, 6.414], [9.301, 0.424, 6.813], [5.09, 8.317, 10.327], [4.896, 7.31, 9.125], [1.675, 0.043, 9.0], [8.517, 4.153, 8.502], [9.757, 8.275, 7.546], [2.667, 0.768, 7.963], [8.218, 10.304, 10.536], [6.909, 2.325, 11.269], [5.575, 1.832, 12.059], [6.628, 7.547, 6.7], [4.388, 5.928, 9.799], [2.634, 9.532, 11.596], [3.994, 2.074, 10.044], [6.814, 6.685, 13.162], [4.367, 3.67, 6.417], [5.538, 8.972, 11.708], [9.575, 9.744, 11.284], [9.584, 4.93, 12.336], [8.24, 4.888, 11.498], [2.33, 8.087, 10.985], [2.022, 5.938, 6.249], [6.277, 7.185, 8.267], [6.889, 9.726, 11.257], [3.202, 4.806, 6.283], [3.911, 0.792, 6.952], [8.727, 9.536, 7.464], [6.484, 2.687, 9.734], [3.847, 7.892, 8.018], [10.343, 10.256, 12.619], [3.892, 2.138, 5.994], [4.679, 3.568, 8.006], [0.535, 7.675, 8.352], [0.061, 2.708, 6.543], [7.421, 3.611, 12.045], [7.195, 4.681, 6.045], [7.486, 8.92, 6.632], [1.434, 8.998, 8.596], [0.747, 5.16, 5.532], [0.493, 7.131, 12.53], [3.81, 9.864, 6.172], [0.153, 7.118, 9.834], [8.148, 1.328, 11.053], [6.027, 8.099, 12.998], [2.945, 1.853, 12.53], [7.202, 4.192, 7.583], [10.064, 4.243, 6.194], [7.228, 6.156, 11.707], [3.616, 5.495, 11.17], [5.148, 2.332, 8.935], [7.341, 6.294, 5.984], [0.371, 0.977, 8.799], [4.104, 2.432, 11.62], [2.298, 0.114, 10.458], [2.702, 7.331, 5.66], [9.688, 4.899, 7.645], [8.979, 2.593, 8.619], [5.714, 4.137, 5.567], [2.004, 5.537, 10.917], [4.117, 4.052, 11.682], [8.435, 4.854, 9.912], [9.943, 1.676, 7.667], [3.919, 6.497, 12.403], [5.21, 1.019, 7.948], [4.145, 9.698, 12.189], [9.994, 0.866, 23.626], [3.362, 1.55, 16.441], [7.916, 0.764, 16.836], [1.245, 3.26, 21.61], [2.998, 4.677, 22.091], [1.245, 2.014, 23.198], [8.251, 7.259, 23.201], [10.308, 5.825, 13.946], [6.497, 4.678, 22.09], [8.278, 3.247, 19.462], [4.913, 7.153, 15.867], [3.622, 6.508, 14.33], [1.282, 1.246, 18.352], [3.045, 0.399, 18.029], [2.577, 8.116, 14.794], [8.256, 8.508, 21.618], [9.739, 9.788, 16.73], [1.247, 5.787, 21.81], [9.998, 9.923, 22.104], [1.248, 8.509, 21.617], [9.886, 0.716, 18.205], [6.585, 4.711, 19.96], [10.001, 8.555, 23.58], [2.996, 8.557, 23.574], [8.246, 2.012, 23.196], [2.994, 3.31, 23.566], [1.619, 4.32, 17.262], [1.081, 9.004, 15.564], [9.995, 3.308, 23.571], [4.746, 0.539, 21.807], [10.259, 9.775, 19.685], [10.444, 1.348, 12.854], [6.19, 9.956, 20.044], [1.072, 6.702, 18.992], [6.108, 8.194, 17.018], [5.784, 5.043, 16.006], [4.748, 5.791, 21.802], [3.887, 4.677, 15.403], [6.494, 3.308, 23.562], [3.121, 9.479, 19.82], [2.994, 9.925, 22.1], [6.567, 0.602, 18.457], [3.001, 6.114, 23.619], [4.921, 4.752, 17.959], [8.248, 0.535, 21.811], [9.908, 4.435, 19.902], [7.584, 9.019, 15.696], [4.984, 9.821, 17.678], [2.996, 0.869, 23.622], [1.834, 9.182, 17.485], [1.244, 0.537, 21.813], [4.744, 3.265, 21.607], [6.496, 9.926, 22.099], [6.506, 2.63, 18.625], [6.498, 6.115, 23.618], [9.375, 2.88, 17.724], [8.252, 3.26, 21.609], [8.249, 5.788, 21.807], [1.267, 8.563, 19.418], [4.741, 3.379, 19.449], [4.745, 2.015, 23.192], [4.749, 7.261, 23.197], [9.997, 6.113, 23.623], [9.998, 4.675, 22.095], [8.416, 1.265, 19.472], [1.248, 7.26, 23.202], [3.021, 4.423, 19.94], [6.499, 8.557, 23.571], [4.294, 1.511, 19.093], [4.747, 8.513, 21.615], [6.494, 0.868, 23.62], [1.237, 4.766, 19.07], [8.25, 6.916, 13.932], [8.243, 9.852, 16.759], [2.379, 1.56, 15.553], [9.912, 4.279, 15.178], [7.654, 9.304, 17.985], [1.737, 0.455, 15.029], [6.022, 5.886, 18.766], [1.911, 2.677, 14.88], [4.838, 8.863, 19.827], [2.169, 4.27, 15.629], [10.283, 7.442, 15.381], [1.773, 5.494, 14.418], [5.927, 5.696, 14.064], [1.55, 1.533, 13.439], [9.821, 9.552, 13.985], [6.956, 6.291, 17.322], [7.153, 3.686, 15.944], [8.822, 3.445, 16.159], [5.329, 7.462, 18.941], [8.866, 8.314, 14.75]]}, "structure_after_r2SCAN": {"cell_angstrom": [10.5, 10.5, 29.0], "elements": "O O O Si O O Si O O Si Si Si O O Si Si O Si O Si O Si Si Si O O Si O Si O O O Si Si O O Si O O Si O O Si O O O O O O O O O O Si O Si Si O O Si O O O O O O O O Si O O O O O O O Hf Hf Hf Hf Hf Hf O Hf O Hf O O O O Hf O Hf O O O Hf O O Hf O O O O O O Hf Hf O O O O Hf Hf O O O O O O O O O O Hf O O O O O Hf Hf Hf Hf O Hf O Hf O O O O O Hf O B B O O O Al O Al Al O O O Al O O O Al O Al", "tags": "10010000100000111011110111110010001010000100001011110011000110000111010121122221211111121222112222112211111121212121211121222121221122221212122111111111111111111111", "positions_angstrom": [[1.532, 9.944, 12.752], [1.394, 6.51, 7.632], [8.62, 4.161, 5.374], [1.186, 6.986, 11.124], [8.257, 10.079, 8.914], [5.277, 7.773, 5.846], [3.845, 8.242, 6.414], [9.301, 0.424, 6.813], [5.128, 8.349, 10.303], [4.896, 7.31, 9.125], [1.675, 0.043, 9.0], [8.517, 4.153, 8.502], [9.757, 8.275, 7.546], [2.667, 0.768, 7.963], [8.266, 10.321, 10.54], [6.936, 2.353, 11.261], [5.612, 1.877, 12.076], [6.628, 7.547, 6.7], [4.385, 5.964, 9.86], [2.652, 9.585, 11.607], [4.013, 2.088, 10.067], [6.872, 6.768, 13.224], [4.367, 3.67, 6.417], [5.57, 9.001, 11.686], [9.645, 9.823, 11.305], [9.59, 5.012, 12.443], [8.289, 4.919, 11.531], [2.356, 8.13, 11.012], [2.022, 5.938, 6.249], [6.277, 7.185, 8.267], [6.955, 9.713, 11.27], [3.202, 4.806, 6.283], [3.911, 0.792, 6.952], [8.727, 9.536, 7.464], [6.49, 2.696, 9.73], [3.847, 7.892, 8.018], [10.41, 10.362, 12.641], [3.892, 2.138, 5.994], [4.679, 3.568, 8.006], [0.535, 7.675, 8.352], [0.061, 2.708, 6.543], [7.472, 3.628, 12.041], [7.195, 4.681, 6.045], [7.486, 8.92, 6.632], [1.434, 8.998, 8.596], [0.747, 5.16, 5.532], [0.507, 7.21, 12.552], [3.81, 9.864, 6.172], [0.176, 7.132, 9.849], [8.163, 1.343, 11.052], [6.019, 8.138, 13.004], [3.002, 1.892, 12.573], [7.202, 4.192, 7.583], [10.064, 4.243, 6.194], [7.28, 6.185, 11.788], [3.622, 5.537, 11.242], [5.148, 2.332, 8.935], [7.341, 6.294, 5.984], [0.371, 0.977, 8.799], [4.141, 2.47, 11.637], [2.27, 0.149, 10.469], [2.702, 7.331, 5.66], [9.688, 4.899, 7.645], [8.979, 2.593, 8.619], [5.714, 4.137, 5.567], [2.01, 5.576, 10.993], [4.138, 4.086, 11.707], [8.468, 4.856, 9.934], [9.943, 1.676, 7.667], [3.917, 6.516, 12.501], [5.21, 1.019, 7.948], [4.185, 9.753, 12.145], [10.254, 1.102, 23.809], [3.522, 1.562, 16.469], [8.112, 0.967, 16.989], [1.504, 3.495, 21.793], [3.257, 4.912, 22.274], [1.504, 2.25, 23.381], [8.51, 7.494, 23.384], [10.379, 5.958, 14.013], [6.756, 4.913, 22.273], [8.522, 3.454, 19.648], [5.102, 7.359, 15.977], [3.731, 6.642, 14.441], [1.482, 1.481, 18.491], [3.233, 0.6, 18.171], [2.68, 8.235, 14.974], [8.516, 8.744, 21.801], [9.927, 9.986, 16.873], [1.506, 6.023, 21.994], [10.257, 10.158, 22.287], [1.508, 8.744, 21.8], [10.107, 0.892, 18.372], [6.851, 4.958, 20.13], [10.26, 8.79, 23.763], [3.256, 8.792, 23.757], [8.506, 2.247, 23.379], [3.254, 3.545, 23.749], [1.771, 4.495, 17.406], [1.188, 9.153, 15.716], [10.255, 3.543, 23.754], [5.005, 0.774, 21.99], [10.513, 9.983, 19.86], [10.543, 1.455, 12.862], [6.432, 10.195, 20.229], [1.328, 6.905, 19.172], [6.285, 8.394, 17.156], [5.901, 5.269, 16.168], [5.008, 6.027, 21.986], [3.974, 4.894, 15.616], [6.753, 3.544, 23.745], [3.358, 9.697, 19.998], [3.254, 10.16, 22.283], [6.799, 0.802, 18.616], [3.261, 6.35, 23.802], [5.148, 4.968, 18.152], [8.508, 0.77, 21.994], [10.168, 4.636, 20.087], [7.757, 9.221, 15.84], [5.184, 10.02, 17.91], [3.255, 1.104, 23.805], [1.999, 9.386, 17.646], [1.503, 0.772, 21.996], [5.003, 3.5, 21.79], [6.755, 10.161, 22.282], [6.722, 2.806, 18.901], [6.757, 6.35, 23.801], [9.555, 3.1, 17.88], [8.511, 3.495, 21.792], [8.508, 6.023, 21.99], [1.516, 8.762, 19.599], [4.958, 3.608, 19.642], [5.004, 2.25, 23.375], [5.009, 7.496, 23.38], [10.256, 6.348, 23.806], [10.257, 4.91, 22.278], [8.674, 1.473, 19.645], [1.507, 7.495, 23.385], [3.253, 4.669, 20.124], [6.758, 8.792, 23.754], [4.412, 1.793, 19.213], [5.007, 8.749, 21.798], [6.753, 1.104, 23.803], [1.473, 4.968, 19.225], [8.291, 7.075, 14.007], [8.436, 10.047, 16.897], [2.516, 1.651, 15.611], [10.035, 4.422, 15.293], [7.856, 9.496, 18.13], [1.812, 0.581, 15.074], [6.267, 6.108, 18.932], [2.064, 2.803, 14.98], [5.082, 9.103, 19.987], [2.252, 4.423, 15.743], [10.369, 7.619, 15.427], [1.862, 5.634, 14.516], [5.995, 5.807, 14.175], [1.622, 1.644, 13.513], [9.858, 9.715, 14.021], [7.13, 6.52, 17.451], [7.292, 3.923, 16.178], [8.96, 3.634, 16.326], [5.567, 7.681, 19.124], [8.942, 8.475, 14.798]]}, "run_times": ["melt and quench of 2 cells with the learned potential PET-MAD, 64 runs (164 atoms): 2,180 to 7,327 s each on 4 vCPUs (AMD EPYC, Intel Xeon).", "r²SCAN relaxation, 128 runs (164 atoms): 112 to 1,046 s each on 16 vCPUs (AMD EPYC, Intel Xeon).", "HSE06 single point, 4 runs (164 atoms): 366 to 703 s each on 16 vCPUs (AMD EPYC)."]}